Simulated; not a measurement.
{"formula": "C7H12AgNO3S", "space_group": "C2", "property": "effective masses", "method": {"name": "r²SCAN+rVV10 without spin–orbit coupling or phonons, as the bare bands' conductivity masses, averaged over each edge's carriers at 300 K", "program": "The DFT code and BoltzTraP2 26.3.1", "known_error": "We have no test on bands as narrow as its holes', whose masses depend strongly on the functional, and whose real carriers often hop as small polarons, while in our tests the electrons' masses of 12 semiconductors were 8% off HSE06's."}, "notes": ["The layers lie in the ab plane.", "A carrier's mass is the harmonic mean over directions.", "The distance to the next band is the least at one k-point, among the states within 0.1 eV of the edge.", "Values are capped at 50 mₑ. A heavier mass is only rough, and the interpolation's noise can make it far too light.", "Coordinates of k are in the reciprocal axes of the conventional cell.", "The remaining notes are on the crystal's structure and ground state.", "r²SCAN+rVV10 puts Cu's and Ag's filled d levels too high, so such a compound's gap is typically 0.6 to 1.1 eV too narrow, and can close."], "caution": "The crystal's structure or ground state is in some doubt; see the notes after the results.", "structure": {"cell": {"a": 15.913, "b": 4.738, "c": 14.056, "beta": 110.78}, "sites": [["Ag", "4c", 0.0384, -0.012, 0.4252], ["C", "4c", 0.016, 0.5915, 0.7874], ["C", "4c", 0.1635, 0.5748, 0.3374], ["C", "4c", 0.1618, 0.8829, 0.0045], ["C", "4c", 0.1899, 0.88, 0.3296], ["C", "4c", 0.1516, 0.2214, 0.6425], ["C", "4c", 0.1966, 1.0017, 0.1107], ["C", "4c", 0.2691, 0.9013, 0.2915], ["O", "4c", 0.1147, 0.0555, 0.6848], ["O", "4c", 0.1306, 0.2613, 0.5481], ["O", "4c", 0.1854, 0.254, 0.127], ["N", "4c", 0.2408, 0.8219, 0.1852], ["H", "4c", 0.0026, 0.7982, 0.8127], ["H", "4c", 0.0026, 0.4258, 0.834], ["H", "4c", 0.1039, 1.0066, 0.9592], ["H", "4c", 0.0859, 0.5828, 0.7924], ["H", "4c", 0.1336, 0.9962, 0.2759], ["H", "4c", 0.1642, 0.4508, 0.272], ["H", "4c", 0.1441, 0.6604, 0.0042], ["H", "4c", 0.2076, 0.982, 0.4038], ["H", "4c", 0.2092, 0.4767, 0.4067], ["H", "4c", 0.2132, 0.9027, -0.0301], ["H", "4c", 0.2073, 0.6202, 0.7012], ["H", "4c", 0.2413, 0.6131, 0.1687], ["S", "4c", 0.0524, 0.5354, 0.3443]], "relaxed_in": "r²SCAN+rVV10", "starting_structure": "a measured one from the Crystallography Open Database"}, "values": {"electron_mass_mₑ": 2.7, "electron_masses_by_direction_mₑ": {"along b": 1.5, "along a": 2.3, "normal to the ab plane": "over 50"}, "electron_mass_within_layers_mₑ": 1.8, "electron_density_of_states_mass_mₑ": 2.7, "effective_density_of_conduction_states_at_300_K_per_cm3": 1.1e+20, "conduction_bottom_at": "zone-boundary point k = (1, 0, 0)", "distance_to_the_next_conduction_band_eV": 0.28, "hole_mass_mₑ": 3.3, "hole_masses_by_direction_mₑ": {"along b": 1.1, "along a": 36, "normal to the ab plane": "over 50"}, "hole_mass_within_layers_mₑ": 2.2, "hole_density_of_states_mass_mₑ": 4.6, "effective_density_of_valence_states_at_300_K_per_cm3": 2.5e+20, "valence_top_at": "zone-boundary point k = (1, 0, −0.5)", "distance_to_the_next_valence_band_eV": 0.18}, "ground_state": {"method": "r²SCAN+rVV10", "program": "dft", "energy_above_hull_meV_per_atom": 154, "magnetic_order": "none"}, "notes_on_the_results": {"notes": ["Electrons, whose edge lies at the zone-boundary point k = (1, 0, 0): 1.54 mₑ along b, 2.27 along a and 100 normal to the ab plane, with a harmonic mean of 2.73. Within the layers the mass runs from 1.54 mₑ along b to 2.27 along a, with a harmonic mean of 1.83. Their density-of-states mass, with all bands and valleys, is 2.73 mₑ. At the edge's own wavevector, the next band lies 0.49 eV higher. Among the states within 0.1 eV of the edge, that vertical distance falls to about 0.28 eV.", "The valence band comes within 0.02 eV of its top at the zone-boundary point k = (1, 0, 0) too.", "Holes, whose edge lies at the zone-boundary point k = (1, 0, −0.5): 1.14 mₑ along b, 36.2 along a and 370 normal to the ab plane, with a harmonic mean of 3.32. Within the layers the mass runs from 1.14 mₑ along b to 36.2 along a, with a harmonic mean of 2.22. Their band comes within 0.02 eV of that edge at the zone-boundary point k = (1, 0, 0), where the gap counts as direct. Their density-of-states mass, with all bands and valleys, is 4.65 mₑ. At the edge's own wavevector, the next band lies 0.36 eV lower. Among the states within 0.1 eV of the edge, that vertical distance falls to about 0.18 eV.", "The remaining notes are on the crystal's structure and ground state.", "The crystal's relaxation moved far from the starting structure.", "Its volume ends 6% smaller and its cell's c ends 9% shorter than in the measured structure from which it began. The calculation leaves out thermal and zero-point expansion."]}, "run_times": {"this_property": ["r²SCAN+rVV10 single point with band energies, 5 runs (50 atoms, 25 k-points): from 28 s (bands at 40 k-points) to 84 s (bands at 320 k-points) on 16 vCPUs (AMD EPYC), summing to 5.3 min.", "BoltzTraP2, band interpolation and Boltzmann transport (50 atoms, 5 bands, 458 irreducible k-points): 5 s on 4 vCPUs (AMD EPYC).", "Together these used 85 vCPU-minutes."]}}